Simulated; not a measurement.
{"what": "the Cl 2p, Si 2p and O 1s XPS lines at a defect", "defect": "one of the stack's own Si–Si bonds", "passivant": "H and Cl", "place": "1.9 Å into the Si from interface 1, Si(001) under SiO₂", "stack": "SiO₂ on Si(001) (model 2)", "series": ["XPS lines: the passivants of one bond (at Si5–Si120, one of the stack's own Si–Si bonds) in a stack of SiO₂ on Si(001) (model 2), by the passivant"], "model": "The clean cell has 257 atoms and is 12.2 × 12.2 Å in the plane. It repeats 18 Å of Si and 12 Å of amorphous SiO₂, with no vacuum. In the plane the Si has r²SCAN's lattice constant (a = 5.444 Å). The film is one small, fully bonded network of about 2.2 g/cm³, which stands in for the glass. The channel's atoms with one, two and three bonds to O number 5, 4 and 3 at interface 1, and 3, 4 and 5 at interface 2. The cell is one of 48 networks that were annealed by switching bonds under a model of springs, with six H atoms on chosen sorts of site. The learned potential PET-MAD relaxed the lowest, and r²SCAN chose among eight for a low energy, a clean gap, a small field in the channel and a usual density. The cell was aged until 47 anneals and pushes with PET-MAD proposed nothing that r²SCAN put 0.01 eV lower. r²SCAN then relaxed its atoms and its period. A real interface has many local structures, and this is only one.", "method": "XPS binding energies by ΔSCF in VASP 6.6.1, with plane waves to 420 eV and PAW potentials, in the screened hybrid HSE06, the meta-GGA r²SCAN and the GGA PBEsol, each self-consistent. A binding energy is the total energy with one core electron taken from one atom, less the ground state's, with the atoms held. The valence electrons relax about the hole. The hole is spherical and has no spin, and the other core electrons are frozen, so there are no multiplets, spin–orbit splittings, satellites or widths. The structures were relaxed beforehand in our DFT code's HSE06. The runs have the one k-point (¼, ¼, ¼). The electron leaves the cell, and the hole's periodic images are removed by this study's own solution of Komsa and Pasquarello's model, with the layers' calculated optical permittivities. That leaves a lone hole at its nearest interface, with the thick layer on each side going on for ever, and with any layer of under 8.5 Å between them as it is. No layer has free carriers. The defect has the lowest form that a search found near its site, from starts that were built by rule or proposed by learned potentials. It's named as it was built, and its bonds show what it became. Only a few of the added and near atoms have a hole. Most near ones were picked for a bond to an added atom or for the largest change of their potential in our DFT code, so they aren't typical. Each charge has the spin that a search for lower electronic states found in our DFT code, and keeps it with the hole. Of the charges that stayed at the defect, those given are up to three that HSE06 has lowest as the Fermi level crosses the gap of Si, with the one at its top, and the neutral one of a bare O vacancy. None under −4 was tried, and those over +4 only for some impurities and added protons. The defect's own images are removed by that model too, with static permittivities, and its cell is lined up with the clean stack at the far atoms. The PAW files are Cl_GW, H, O and Si_GW. VASP's warning from BRMIX comes once, as a charged cell's run starts from neutral atoms' densities, and is harmless there. Where mixing didn't settle, a run went on by direct minimisation, and any error from FEXCP is that first try's.", "known_errors": "Against measurements, this study's HSE06 values (r²SCAN's at metals) were off on average by 0.32 eV (28.4%) in 55 shifts of atoms at interfaces or defects (with the right sign in 50 of the 51 of 0.3 eV or more), 0.33 eV (12.1%) in 16 shifts between layers (with the right sign in 16 of the 16 of 0.3 eV or more) and 0.42 eV (42% of a typical shift of 1 eV) in 38 lines counted from another element's or from a metal's Fermi level. Our marks are 25% with nine right signs in ten for each of the first two groups, and 0.5 eV for the third. By those, the first misses. Without GeO₂'s values, whose miss led us to change Ge's PAW file, the first group was 0.29 eV (26.6%) off, and the first misses. 49 more measured values have no calculated one. A measured peak's assignment to a bonding is itself often inferred, and some were measured on another shell, as Ga's and Ge's 3d. Of the shifts in the first two groups, Si's 36 were 0.20 eV (10.8%) off; O's 12 were 0.50 eV (32.1%) off. As a test of the frozen core, HSE06's shifts between gas molecules were set against all-electron ΔSCF in PySCF: Cl 2p was, on average over 2 shifts, 0.04 eV (4%) too large; Si 2p was, on average over 5 shifts, 0.26 eV (12%) too large; O 1s was, on average over 15 shifts, 0.02 eV (1%) off. In r²SCAN, a cell of twice the area moved six shifts in three clean stacks by up to 0.04 eV (4% of a shift of 1 eV), and a 4 × 4 mesh of k-points by up to 0.01. A shift between two layers includes this model's interface dipole. Its error can only be judged from the band offsets, which have the functional's own error too. In our DFT code's HSE06 its barrier for holes from Si into amorphous SiO₂, as a mean over its interfaces, is 0.73 eV (16%) under the median of 4 laboratories' measurements. Over this study's defects the size checks average 0.02, 0.03 and 0.07 eV at charges 0, ±1 and ±2 (about 9, 3 and 6% of the initial-state changes), though far-reaching forms have none. At ±3 and ±4, where few have one, the correction for the defect's images averages 0.4 eV (25%). No higher charge has one, so those are the least sure. ", "conventions": "A shift is positive where the binding energy is higher, and counts from a layer's mean line in the clean stack: Si 2p from that of the Si and O 1s from that of the amorphous SiO₂. A mean line is that of the layer's regular inner atoms, with their mean initial state and the mean screening of up to three of them. A shift's initial-state part is that of the core's Kohn–Sham level in the ground state, and its final-state part is the rest, which comes from how the hole is screened. Each binding energy is calculated as a difference from the same line in a gas, and put on an absolute scale by the measured Cl 2p₃/₂ at 207.22 eV in HCl (as given in Jolly, Lawrence Berkeley Laboratory report LBL-2565, 1974, on an old scale that is probably about 0.2 eV low), Si 2p at 107.3 eV in SiH₄ (as given in Ozaki, arXiv:1607.05544, 2016) and O 1s at 539.9 eV in H₂O (as given in Huang, J. Chem. Theory Comput., 20, 7990, 2024). A shift uses no measured value. The valence edge of Si is its bulk's, at the layer's middle in the clean stack, in each functional's own bands, and a crystal's includes spin–orbit coupling. Its distance from this cell's last filled level is our DFT code's, with r²SCAN's for PBEsol. A measurement from the Fermi level is higher by that level's height over the edge. An IAO charge is an atom's charge in our DFT code's intrinsic atomic orbitals, in HSE06, without the hole. Atoms keep their numbers in the clean stack. A depth counts from the plane that divides two layers, which an interface's own atoms can lie on either side of. Both interfaces are Si(001) under SiO₂. Added atoms follow the last. A change is an atom's binding energy with the defect, less its own in the clean stack. Places in Å count from the defect's centre, with z across the layers.", "mean_lines_of_the_clean_stack": [{"line": "Si 2p", "layer": "Si", "inner_atoms": 90, "of_which_a_hole_counts_in_the_mean": 1, "shift_eV": "the zero", "Si 2p binding energy from the valence edge of Si, eV": {"HSE06": 99.14, "r²SCAN": 99.29, "PBEsol": 99.61}, "standard_deviation_of_their_initial_state_shifts_in_PBEsol_eV": 0.09, "slope_of_the_layer's_initial_state_shifts_along_z_in_PBEsol_eV_per_nm": -0.01, "part of the line that is screening by the other layers, in the continuum model, eV": 0.02}, {"line": "Si 2p", "layer": "amorphous SiO₂", "inner_atoms": 15, "of_which_a_hole_counts_in_the_mean": 3, "shift_eV": {"HSE06": 4.08, "r²SCAN": 4.19, "PBEsol": 3.8}, "Si 2p binding energy from the valence edge of Si, eV": {"HSE06": 103.22, "r²SCAN": 103.48, "PBEsol": 103.42}, "standard_deviation_of_their_initial_state_shifts_in_PBEsol_eV": 0.16, "slope_of_the_layer's_initial_state_shifts_along_z_in_PBEsol_eV_per_nm": 0.08, "part of the line that is screening by the other layers, in the continuum model, eV": -0.25}, {"line": "O 1s", "layer": "amorphous SiO₂", "inner_atoms": 32, "of_which_a_hole_counts_in_the_mean": 3, "shift_eV": "the zero", "O 1s binding energy from the valence edge of Si, eV": {"HSE06": 532.24, "r²SCAN": 532.57, "PBEsol": 532.74}, "standard_deviation_of_their_initial_state_shifts_in_PBEsol_eV": 0.11, "slope_of_the_layer's_initial_state_shifts_along_z_in_PBEsol_eV_per_nm": 0.08, "part of the line that is screening by the other layers, in the continuum model, eV": -0.23}], "the_same_atoms_in_the_clean_stack": [{"atom": "Si120", "place": "2.6 Å into the Si from interface 1", "bonds_angstrom": {"O256": 1.694, "Si109": 2.358, "Si107": 2.373, "Si5": 2.438}, "iao_charge": 0.48, "Si 2p shift, eV": {"HSE06": 1.04, "r²SCAN": 1.03, "PBEsol": 0.9}, "parts_of_PBEsol's_shift_eV": {"initial_state": 0.67, "final_state": 0.23}}, {"atom": "Si5", "place": "1.3 Å into the Si from interface 1", "bonds_angstrom": {"O226": 1.615, "O238": 1.634, "Si111": 2.421, "Si120": 2.438}, "iao_charge": 1.03, "Si 2p shift, eV": {"HSE06": 1.71, "r²SCAN": 1.74, "PBEsol": 1.54}, "parts_of_PBEsol's_shift_eV": {"initial_state": 0.9, "final_state": 0.64}}, {"atom": "O226", "place": "0.1 Å into the amorphous SiO₂ from interface 1", "bonds_angstrom": {"Si153": 1.596, "Si5": 1.615}, "bond_angles_degrees": [143], "iao_charge": -0.92, "O 1s shift, eV": {"HSE06": -0.86, "r²SCAN": -0.86, "PBEsol": -0.85}, "parts_of_PBEsol's_shift_eV": {"initial_state": -0.08, "final_state": -0.77}}], "with_the_defect": [{"charge": "0", "net_spin_moment_mu_B": 0, "Fermi levels at which our DFT code's HSE06 has it lowest of the charges that stayed at the defect, in eV over the valence edge of Si where that layer comes nearest, in a gap of 1.13 eV": [0.0, 1.13], "place": "1.0 Å into the Si from interface 1", "new_bonds_angstrom": {"Si5–Cl259": 2.1, "Si120–H258": 1.46}, "broken_bonds_angstrom": {"Si5–Si120": 3.82}, "atoms_with_a_hole": [{"atom": "Cl259", "which": "added", "place": "0.7 Å into the amorphous SiO₂ from interface 1", "bonds_angstrom": {"Si5": 2.099}, "iao_charge": -0.27, "Cl 2p₃/₂ binding energy from the valence edge of Si, eV": {"HSE06": 198.8, "r²SCAN": 199.08, "PBEsol": 199.21}}, {"atom": "Si120", "which": "bonded to the added H", "place": "2.6 Å into the Si from interface 1", "bonds_angstrom": {"H258": 1.464, "O256": 1.659, "Si107": 2.372, "Si109": 2.38}, "iao_charge": 0.68, "Si 2p shift, eV": {"HSE06": 1.01, "r²SCAN": 1.05, "PBEsol": 0.88}, "parts_of_PBEsol's_shift_eV": {"initial_state": 0.37, "final_state": 0.51}, "change_eV": {"HSE06": -0.03, "r²SCAN": 0.02, "PBEsol": -0.02}, "parts_of_PBEsol's_change_eV": {"initial_state": -0.3, "final_state": 0.28}}, {"atom": "Si5", "which": "bonded to the added Cl", "place": "0.6 Å into the Si from interface 1", "bonds_angstrom": {"O226": 1.589, "O238": 1.609, "Cl259": 2.099, "Si111": 2.377}, "iao_charge": 1.27, "Si 2p shift, eV": {"HSE06": 2.71, "r²SCAN": 2.75, "PBEsol": 2.44}, "parts_of_PBEsol's_shift_eV": {"initial_state": 1.52, "final_state": 0.92}, "change_eV": {"HSE06": 1.0, "r²SCAN": 1.01, "PBEsol": 0.9}, "parts_of_PBEsol's_change_eV": {"initial_state": 0.62, "final_state": 0.28}}, {"atom": "O226", "which": "1.5 Å from the defect's centre", "place": "0.3 Å into the amorphous SiO₂ from interface 1", "bonds_angstrom": {"Si5": 1.589, "Si153": 1.601}, "bond_angles_degrees": [168], "iao_charge": -0.91, "O 1s shift, eV": {"HSE06": -0.42, "r²SCAN": -0.43, "PBEsol": -0.43}, "parts_of_PBEsol's_shift_eV": {"initial_state": 0.25, "final_state": -0.68}, "change_eV": {"HSE06": 0.43, "r²SCAN": 0.43, "PBEsol": 0.42}, "parts_of_PBEsol's_change_eV": {"initial_state": 0.33, "final_state": 0.09}}], "near_atoms_angstrom": {"Si5": [1.13, 0.16, 0.33], "O238": [0.54, -1.21, -0.28], "O226": [0.03, 0.8, 1.29], "H258": [-1.46, 0.41, -0.35], "Si120": [-2.17, 0.18, -1.6], "Si153": [-0.95, 1.72, 2.15], "Si111": [2.23, 1.45, -1.34], "Si128": [1.44, -2.57, -0.64], "Cl259": [2.5, -0.74, 1.63], "O215": [-2.45, 1.12, 2.13], "Si109": [-1.1, -1.49, -2.92], "O211": [-0.98, 3.17, 1.47], "O256": [-3.68, -0.29, -1.1], "Si107": [-2.25, 2.24, -2.78], "Si127": [4.27, 1.39, -0.12], "O202": [2.42, 1.32, 3.59], "O254": [4.06, 1.8, 1.47], "Si131": [2.36, -3.94, 1.0], "Si168": [5.06, -0.89, -0.45], "Si1": [3.94, 1.56, 3.08], "O221": [3.86, -3.44, 1.44], "Si115": [-5.14, -0.77, -1.76], "Si122": [5.18, -2.53, 1.19]}, "PBEsol's initial-state changes of the near atoms' lines, with no hole, eV": {"Si5 2p": 0.62, "O238 1s": 0.04, "O226 1s": 0.33, "Si120 2p": -0.3, "Si153 2p": 0.23, "Si111 2p": 0.17, "Si128 2p": -0.01, "O215 1s": 0.1, "Si109 2p": 0.03, "O211 1s": 0.07, "O256 1s": -0.2, "Si107 2p": -0.1, "Si127 2p": -0.11, "O202 1s": 0.0, "O254 1s": 0.02, "Si131 2p": 0.0, "Si168 2p": -0.09, "Si1 2p": 0.09, "O221 1s": -0.05, "Si115 2p": -0.36, "Si122 2p": -0.01}}], "agreement_of_the_functionals_on_the_changes": {"margin": 0.1, "all methods": {"on_each_atom's_sign": {"agree": 2, "disagree": 0, "too_close_to_tell": 1}, "on_each_pair's_order": {"agree": 3, "disagree": 0}}, "r²SCAN against HSE06": {"on_each_atom's_sign": {"agree": 2, "disagree": 0, "too_close_to_tell": 1}, "on_each_pair's_order": {"agree": 3, "disagree": 0}, "mean_difference": 0.02, "mean_absolute_difference_as_percent_of_the_mean_size": 4.1, "mean_absolute_difference_in_changes_between_atoms_as_percent_of_their_mean_size": 4.9}, "PBEsol against HSE06": {"on_each_atom's_sign": {"agree": 2, "disagree": 0, "too_close_to_tell": 1}, "on_each_pair's_order": {"agree": 3, "disagree": 0}, "mean_difference": -0.0333, "mean_absolute_difference_as_percent_of_the_mean_size": 8.2, "mean_absolute_difference_in_changes_between_atoms_as_percent_of_their_mean_size": 10.7}}, "median minutes for one hole on 32 CPUs, with each functional starting from the last one's orbitals": {"PBEsol": 4.1, "r²SCAN": 5.2, "HSE06": 19.3}, "run_times": ["single points of the ground state in VASP, in PBEsol, then r²SCAN, then HSE06, 2 runs (257 to 259 atoms): 1,888 to 2,164 s each on 32 vCPUs (AMD EPYC).", "single points with a core hole in VASP, in PBEsol, then r²SCAN, then HSE06, 14 runs (257 to 259 atoms): 1,223 to 2,345 s each on 32 vCPUs (AMD EPYC, Intel Xeon)."]}